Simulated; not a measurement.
{"formula": "AlTe", "space_group": "R3m", "property": "Bader charges", "method": {"name": "r²SCAN+rVV10, with Bader's analysis of the density", "program": "our DFT code", "known_error": "In our tests on over 100 crystals, our DFT code's and VASP's mean charges of an element differed by 0.01 e in the median, and by about 0.3 e at most, in perchlorates, where our DFT code's match a calculation with all the electrons."}, "notes": ["A Bader charge is not an oxidation state: in a salt it's usually smaller, and in an alloy it also counts how the atoms share the space.", "Our own script averages the atoms' charges, and gives any maximum of the density on a bond between two like atoms of a non-metal or metalloid to those atoms.", "The values leave out spin–orbit coupling.", "The remaining notes are on the crystal's structure and ground state.", "Without spin–orbit coupling, a narrow gap in r²SCAN+rVV10 of a compound of Sb, Te, Hg or Tl can be too wide as well as too narrow."], "caution": "Some of these results are doubtful; see the notes after them.", "structure": {"cell": {"a": 4.082, "c": 26.024}, "sites": [["Al", "3a", 0, 0, 0], ["Al", "3a", 0, 0, 0.0985], ["Te", "3a", 0, 0, 0.2847], ["Te", "3a", 0, 0, 0.4805]], "relaxed_in": "r²SCAN+rVV10", "starting_structure": "a calculated one from the Alexandria database"}, "values": {"mean_charges_e": {"Al": null, "Te": -1.34}, "mean_basin_volumes_Å3": {"Al": 11.7, "Te": 47.6}, "electrons_outside_the_atoms_per_formula_unit": null}, "ground_state": {"method": "r²SCAN+rVV10", "program": "our DFT code", "energy_above_hull_meV_per_atom": 2, "magnetic_order": "none"}, "notes_on_the_results": {"notes": ["The density has maxima away from the nuclei, whose 0.35 electrons per formula unit belong to no atom.", "Some are so faint that a small change of the density could remove them. Al has +1.68 e with them and about +1.34 without, so its charge is not settled.", "The basins leave out 5% of the cell, where the density is under 0.001 electrons per bohr³ or belongs to no atom."]}, "run_times": {"this_property": ["Our DFT code, r²SCAN+rVV10 single point with Bader charges (4 atoms, 392 k-points): 16 s on 4 vCPUs (AMD EPYC)."]}}